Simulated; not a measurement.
{"formula": "NiBi3", "space_group": "Pnma", "property": "optical response and colour of a metal", "method": {"name": "r²SCAN+rVV10", "program": "dft", "known_error": "In our tests on 21 metals, its reflectance near 633 nm missed the measured one by 4 percentage points in the median, but by 19 to 28 in copper, TiN and AuAl₂, and in an earlier test by 38 in VN."}, "notes": ["The spectrum is that of independent particles, without local fields or spin–orbit coupling. The free electrons' damping isn't calculated, but taken as 0.1 eV. The transitions between bands are smeared by 0.1 eV, and their lifetimes, which would smooth peaks and dips, are left out.", "A reflectance is a flat surface's at normal incidence, and the colour is that of its mirror reflection in daylight. They and ε are means over polarisations. The film is free-standing and has that mean ε, and the sunlight is AM1.5G. The sphere is far smaller than the wavelength, and a value for a range is a mean over photon energy. The dip is the lowest clear local minimum from 390 to 750 nm, and its place is only rough.", "Local fields would change ε most for light polarised perpendicular to its chains.", "The lowest plasmon is taken as the first energy at which ε₁ rises through zero with an ε₂ under 2, or under 5 if that zero is sharp. The strongest peak of energy loss can lie far higher. Over 8 eV ε₁ often grazes zero, so the plasmon can be many eV wide, and another zero could have counted. Its energy hasn't been tested against measurement."], "structure": {"cell": {"a": 8.84, "b": 4.139, "c": 11.42}, "sites": [["Ni", "4c", 0.0901, 0.25, 0.0176], ["Bi", "4c", 0.3061, 0.25, 0.3873], ["Bi", "4c", 0.3828, 0.25, 0.083], ["Bi", "4c", 0.4044, 0.25, 0.6736]], "relaxed_in": "r²SCAN+rVV10", "starting_structure": "a calculated one from the Materials Project"}, "values": {"unscreened_plasma_energy_of_free_electrons_eV": 3.33, "least_unscreened_plasma_energy_over_polarisations_eV": 2.43, "polarisation_of_plasmon_and_onset": "along b", "lowest_plasmon_eV": 15.64, "interband_onset_eV": null, "reflectance_percent": {"450 nm": 58, "550 nm": 56, "633 nm": 58, "650 nm": 58}, "permittivity_at_633_nm": {"ε1": -0.34, "ε2": 25}, "dip_in_reflectance": {"wavelength_nm": 540, "reflectance_percent": 56}, "interband_ε2": {"0.5 eV": 93, "0.75 eV": 62, "1 eV": 50, "1.25 eV": 34, "1.5 eV": 28, "2 eV": 25, "3 eV": 20, "5 eV": 6.2}, "plasmonic_quality_−ε1/ε2_at_633_nm": 0.01, "colour_CIELAB": {"L*": 80, "a*": 1, "b*": -1, "C*": 1}, "sunlight_absorbed_by_an_opaque_piece_percent": 38, "daylight_through_a_10_nm_film_percent": 18, "width_of_hyperbolic_range_eV": 0.0, "absorption_of_a_small_sphere_in_water_um2_per_um3": {"400 to 700 nm": 11, "700 to 1350 nm": 4.4}, "mean_interband_ε2_from_800_to_2500_nm": 50}, "ground_state": {"method": "r²SCAN+rVV10", "program": "dft", "energy_above_hull_meV_per_atom": 13, "magnetic_order": "none"}, "notes_on_the_results": {"notes": ["The free electrons' plasma energy is 3.33 eV (3.1 along a, 4.3 along b and 2.4 along c). The plasmon is given for light polarised along b, where the crystal conducts best. That polarisation's ε₁ first rises through zero at 1.43 eV, but with an ε₂ of 27 that is too damped to count as a plasmon. The lowest zero that is sharp, or has little loss, is the plasmon at 15.64 eV.", "For light polarised along b, the ε₂ of the transitions between bands is already over 1 at 0.3 eV, the lowest energy that is looked at, so no onset is given. A clear window, in which it stays under 1 just above the plasmon, is looked for only where the plasmon lies under 5 eV.", "At 633 nm, depending on the polarisation, it reflects 57% along a, 59% along b and 58% along c, a contrast of 2 points.", "The absorption of a small sphere of it in water has no strong, clear peak between 0.5 and 5 eV, but rises to 72 μm² per μm³ by 5 eV. The sphere's plasmon needs ε₁ near −3.5 and a small ε₂.", "From 2.01 eV to 2.48 eV, ε₁ is negative for one polarisation and positive for another, and that is the widest of several such stretches. But to count as hyperbolic it has to be larger in size than ε₂ in both, and no such range is 0.05 eV wide. Within that stretch it comes nearest at 2.36 eV, where ε is 0.94 + 23i along a, −1.6 + 25i along b and −0.19 + 23i along c."]}, "run_times": {"this_property": ["r²SCAN+rVV10 single point with independent-particle optics (16 atoms, 144 k-points, 135 empty bands): 33 min on 16 vCPUs (AMD EPYC)."]}}